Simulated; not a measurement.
{"formula": "YAuGa", "space_group": "Pnma", "property": "electric field gradients and quadrupole couplings", "method": {"name": "r²SCAN", "program": "dft", "known_error": "These runs use's own PAW data, which differ from the ground state's."}, "notes": ["The gradients are for atoms at rest. Vzz is the tensor's principal value of largest size. A coupling is the size of eQVzz/h, for the isotope's tabulated quadrupole moment Q (Stone, IAEA, INDC(NDS)-0833, 2021).", "Spin–orbit coupling is left out, which can move the gradients at and beside Au. In our tests it moved some heavy elements' by next to nothing, and Bi's in Bi₂Se₃ by over half."], "caution": "Some of these results are doubtful; see the notes after them.", "structure": {"cell": {"a": 7.14, "b": 4.472, "c": 7.723}, "sites": [["Y", "4c", 0.002, 0.25, 0.2144], ["Au", "4c", 0.2873, 0.25, 0.9156], ["Ga", "4c", 0.1968, 0.25, 0.5854]], "relaxed_in": "r²SCAN", "starting_structure": "a calculated one from the Open Quantum Materials Database"}, "values": {"sites": {"Y": {"Vzz_1e21_V_per_m2": 1.01, "asymmetry": 0.47}, "Au": {"Vzz_1e21_V_per_m2": 19.6, "asymmetry": 0.15, "Vzz_axis": "along a", "isotope": "197Au", "quadrupole_coupling_size_MHz": 259, "highest_NQR_line_MHz": 130}, "Ga": {"Vzz_1e21_V_per_m2": 7.51, "asymmetry": 0.03, "isotope": "69Ga", "quadrupole_coupling_size_MHz": 31.1, "highest_NQR_line_MHz": 15.5}}}, "ground_state": {"method": "r²SCAN", "program": "dft", "energy_above_hull_meV_per_atom": 11, "magnetic_order": "none"}, "notes_on_the_results": {"notes": ["Among the atoms of Au, Vzz lies along 2 different directions.", "By Löwdin's projections in the DFT code, Au's d orbitals hold 9.51 electrons, and dxy + dx²−y² − (dxz + dyz)/2 − dz² is −0.04, with z along the axis of Vzz. These counts move charge from anions to cations, so they compare only between sites with like neighbours, and to about 0.03 electron. A positive imbalance makes Vzz more positive, but uneven p orbitals, which aren't counted, often outweigh it.", "The gradient at Au is less sure than the known error says. Those of linear gold(I) were 11 to 38% too small, and those of square-planar gold(III) up to 1.9 mm/s off, most of all where the measured one is near zero.", "At Y and Ga, a coarser mesh of k-points may change the gradient by up to a quarter, or by 0.04 × 10²¹ V/m² where it is small.", "The remaining notes are on the crystal's structure and ground state.", "The crystal lies 11 meV per atom above another structure of this formula, one built by analogy with a form of CeAgGa, in space group Imm2."]}, "run_times": {"this_property": ["r²SCAN single point with electric field gradients (12 atoms, 770 k-points): 31 s on 4 vCPUs (Intel Xeon).", "r²SCAN single point with electric field gradients on a coarser k-mesh as a check (12 atoms, 360 k-points): 55 s on 4 vCPUs (Intel Xeon).", "r²SCAN single point (12 atoms, 360 k-points): 22 s on 16 vCPUs (Intel Xeon).", "Together these used 12 vCPU-minutes."]}}